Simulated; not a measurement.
{"formula": "ZrCl3", "space_group": "P6_3/mcm", "property": "relaxed structure and ground state", "method": {"name": "PBEsol", "program": "VASP 6.6.1", "in_general": "The crystal is relaxed with density functional theory in VASP, a plane-wave PAW code, using PBEsol, a GGA functional, with spin. DFT starts from a learned potential's guess (PET-MAD or PET-OMat) where that lies near the starting structure, and from the starting structure too where the guess goes far. A few collinear magnetic orders are tried wherever a moment survives, and the relaxation keeps the starting symmetry unless such an order lowers it. All this is at 0 K, for perfectly ordered crystals, without zero-point energy, spin–orbit coupling, a Hubbard U or long-range dispersion forces. VASP gives the energies, forces and stresses, and our own optimiser moves the atoms and the cell, with the stress corrected for the finite cutoff.", "caveats": ["This is the usual hexagonal ZrCl₃. We have no sound measured structure of a monoclinic one."]}, "values": {"volume_Å3_per_atom": 29.36, "density_g_per_cm3": 2.79, "formation_energy_eV_per_atom": -1.835, "band_gap_eV": 0.0, "magnetic_order": "none"}, "structure": {"cell": {"a": 6.722, "c": 6.003}, "sites": [["Zr", "2b", 0, 0, 0], ["Cl", "6g", 0.3026, 0, 0.25]], "relaxed_in": "PBEsol", "starting_structure": "a calculated one from the Materials Project", "before_relaxation": {"space_group": "P6_3/mcm", "cell": {"a": 6.536, "c": 6.049}, "sites": [["Zr", "2b", 0, 0, 0], ["Cl", "6g", 0.3141, 0, 0.25]]}}, "notes_on_the_results": {"notes": ["Relaxed ZrCl₃: space group P6_3/mcm, 8 atoms in the primitive cell, 29.36 Å³ per atom, 2.79 g/cm³", "Neighbours: Zr has 6 Cl at 2.53 Å and 2 Zr at 3.00 Å [ZrCl₆ octahedron]. Cl has 2 Zr at 2.53 Å (73° apart).", "The strongest bonds, judged by their lengths, form chains, and the shortest contact between those is Cl–Cl at 4.01 Å.", "Formation energy: −1.835 eV per atom, from hcp Zr (space group P6_3/mmc) and Cl₂ molecules.", "Magnetism: no moments. No lower state came from starting with parallel or opposed spins.", "Band gap (PBEsol): none, so it is a metal. The density of states at the Fermi level, averaged over about 0.1 eV, is 0.39 per eV per atom."]}, "run_times": {"this_calculation": ["VASP, PBEsol single point, 6 runs (8 atoms): from 15 s (80 k-points, light settings) to 27 s (6×6×6 k-mesh) on 16 vCPUs, summing to 2.1 min.", "VASP, PBEsol single point, 4 runs (16 atoms, spin-polarised, light settings): from 60 s (48 k-points) to 19 min (40 k-points) on 32 vCPUs (AMD EPYC), summing to 23 min.", "The learned potential PET-OMat, finite-difference Hessian to precondition DFT's relaxation, 3 runs (8 atoms): 8 to 10 s each on 4 vCPUs (AMD EPYC), summing to 27 s.", "VASP, PBEsol relaxation, 3 runs (8 atoms): from 67 s (5×5×5 k-mesh, 5 steps) to 81 s (252 k-points, 3 steps) on 16 vCPUs (Intel Xeon), summing to 3.6 min.", "VASP, PBEsol single point with band energies (8 atoms, 5×5×5 k-mesh, bands at 227 k-points): 1.8 min on 16 vCPUs (Intel Xeon).", "Together these used 14 vCPU-hours."]}}